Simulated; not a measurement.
{"formula": "PaN", "space_group": "Fm-3m", "property": "Bader charges", "method": {"name": "r²SCAN, with Bader's analysis of the density", "program": "our DFT code", "known_error": "In our tests on over 100 crystals, our DFT code's and VASP's mean charges of an element differed by 0.01 e in the median, and by about 0.3 e at most, in perchlorates, where our DFT code's match a calculation with all the electrons."}, "notes": ["A Bader charge is not an oxidation state: in a salt it's usually smaller, and in an alloy it also counts how the atoms share the space.", "Our own script averages the atoms' charges, and gives any maximum of the density on a bond between two like atoms of a non-metal or metalloid to those atoms.", "Electrons between the atoms, as in an electride, count as an atom's unless the density has a maximum there.", "The values leave out spin–orbit coupling.", "The remaining notes are on the crystal's structure and ground state.", "Few compounds of Pa have been made, so a missing competing phase is likelier than usual.", "DFT can miss strong correlation in the 5f bands of protactinium, so the real states at the Fermi level may be quite different."], "structure": {"cell": {"a": 4.945}, "sites": [["Pa", "4a", 0, 0, 0], ["N", "4b", 0.5, 0.5, 0.5]], "relaxed_in": "r²SCAN", "starting_structure": "a calculated one from the Materials Project"}, "values": {"mean_charges_e": {"Pa": 1.82, "N": -1.82}, "mean_basin_volumes_Å3": {"Pa": 18.5, "N": 11.7}}, "ground_state": {"method": "r²SCAN", "program": "our DFT code", "energy_above_hull_meV_per_atom": 0, "magnetic_order": "none"}, "run_times": {"this_property": ["Our DFT code, r²SCAN single point with Bader charges (2 atoms, 19×19×19 k-mesh): 6 s on 4 vCPUs (AMD EPYC)."]}}